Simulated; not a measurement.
{"formula": "InSe", "space_group": "P6_3/mmc", "property": "relaxed structure and formation energy", "method": {"name": "r²SCAN+rVV10", "program": "dft", "known_error": "On layered crystals in our tests, it missed measured formation enthalpies by 0.08 eV per atom and volumes by 1.9% on average. Its competing phases and elements may have used one too. Put on one zero, their energies agreed within 0.13 meV per atom in nine of ten, but about one magnetic run in fifty ended in another state."}, "notes": ["A learned potential took the relaxation's first steps, and DFT finished it. No distortion of lower symmetry was looked for, except any that an order of spins or orbitals brings, so the crystal may be unstable against one.", "The hull is built from a list of measured and predicted phases of these elements, in the same method. Most of those were relaxed by a learned potential and then loosely by DFT, which in a few left the potential's cell as it was.", "The formation energy is relative to fcc In and trigonal Se."], "caution": "Some of these results are doubtful; see the notes after them.", "structure": {"cell": {"a": 4.017, "c": 16.931}, "sites": [["In", "4f", "1/3", "2/3", 0.1677], ["Se", "4f", "1/3", "2/3", 0.5928]], "relaxed_in": "r²SCAN+rVV10", "before_relaxation": {"source": "a calculated one from the Materials Project", "space_group": "P6_3/mmc", "cell": {"a": 4.042, "c": 17.428}, "sites": [["In", "4f", "1/3", "2/3", 0.1697], ["Se", "4f", "1/3", "2/3", 0.5973]]}}, "values": {"formation_energy_eV_per_atom": -0.654, "energy_above_hull_meV_per_atom": 0, "cohesive_energy_eV_per_atom": 3.33, "band_gap_eV": 0.85, "gap_is_direct": true, "least_direct_gap_eV": 0.85, "density_g_per_cm3": 5.44, "volume_Å3_per_atom": 29.57, "magnetic_order": "none", "dimensions_of_bonding": 2, "is_polar": false, "nearest_neighbours_Å": {"In–Se": 2.64}, "neighbours": {"In": "3 Se at 2.64 Å and 1 In at 2.79 Å [InSe₃, with angles of 99°]", "Se": "3 In at 2.64 Å"}, "lowest_mixture_of_other_formulas": [{"formula": "In6Se7", "space_group": "P2_1/m", "share_of_atoms": 0.65, "formation_energy_eV_per_atom": -0.645, "structure_is_from": "the Materials Project"}, {"formula": "In4Se3", "space_group": "Pnnm", "share_of_atoms": 0.35, "formation_energy_eV_per_atom": -0.552, "structure_is_from": "the Materials Project"}], "energy_above_that_mixture_meV_per_atom": -41}, "measured": ["Measured: band gap 1.34 eV (as the energy of the lowest free exciton, at 17 K, by optical absorption, on a single crystal).", "Measured: band gap 1.34 eV (single crystal, 17 K, optical absorption edge).", "Measured: band gap 1.28 eV.", "Measured: band gap 1.27 eV (300 K, optical absorption).", "Measured: density 5.55 g/cm³ (hexagonal).", "Measured on InSe (phase not stated): formation enthalpy -118 kJ/mol (298.15 K).", "Measured on InSe (R3m): formation enthalpy -118 kJ/mol (at 298 K).", "Measured on InSe (rhombohedral, R3m): formation enthalpy -118 kJ/mol (298 K)."], "notes_on_the_results": {"notes": ["Through its 3 Se, In shares corners with 6 In (In–Se–In 99°).", "The strongest bonds, judged by their lengths, form layers, and the shortest contact between those is Se–Se at 3.91 Å.", "Another structure of this formula, one from the Materials Project in space group R3m, is level with the crystal, and has nearly the same volume.", "The relaxed crystal is itself among the listed phases, one from the Materials Project, and the Materials Project or the COD lists a sample in its space group.", "No moments survive from a start with parallel spins.", "The band gap is direct, at Γ.", "At its size, the gap in r²SCAN+rVV10 is typically 20 to 40% too narrow, by our tests, and can be under half the real one."]}, "run_times": {"relaxation_and_ground_state": ["r²SCAN+rVV10 single point (8 atoms, 72 k-points, spin-polarised): 8 s on 4 vCPUs (Intel Xeon 6975P-C).", "r²SCAN+rVV10 relaxation, 2 runs (8 atoms): 17 s (98 k-points, 7 steps) and 24 s (243 k-points, 4 steps) on 4 vCPUs (Intel Xeon).", "r²SCAN+rVV10 single point with band energies, 2 runs (8 atoms, 128 k-points): 7 s (bands at 3 k-points) and 11 s (bands at 78 k-points) on 4 vCPUs.", "Together these used 4.5 vCPU-minutes."]}}